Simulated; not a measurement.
{"formula": "HfZrIr", "space_group": "Pnma", "property": "Bader charges", "method": {"name": "r²SCAN, with Bader's analysis of the density", "program": "our DFT code", "known_error": "In our tests on over 100 crystals, our DFT code's and VASP's mean charges of an element differed by 0.01 e in the median, and by about 0.3 e at most, in perchlorates, where our DFT code's match a calculation with all the electrons."}, "notes": ["A Bader charge is not an oxidation state: in a salt it's usually smaller, and in an alloy it also counts how the atoms share the space.", "Our own script averages the atoms' charges, and gives any maximum of the density on a bond between two like atoms of a non-metal or metalloid to those atoms.", "Electrons between the atoms, as in an electride, count as an atom's unless the density has a maximum there.", "The values leave out spin–orbit coupling."], "values": {"mean_charges_e": {"Hf": 1.46, "Zr": 1.49, "Ir": -2.96}, "mean_basin_volumes_Å3": {"Hf": 14.8, "Zr": 15.3, "Ir": 30.5}}, "structure": {"cell": {"a": 6.63, "b": 4.492, "c": 8.139}, "sites": [["Hf", "4c", 0.1489, 0.25, 0.0825], ["Zr", "4c", 0.0079, 0.25, 0.6751], ["Ir", "4c", 0.246, 0.25, 0.4131]], "relaxed_in": "r²SCAN", "starting_structure": "a calculated one from the Open Quantum Materials Database"}, "ground_state": {"method": "r²SCAN", "program": "our DFT code", "energy_above_hull_meV_per_atom": 0, "magnetic_order": "none"}, "run_times": {"this_property": ["Our DFT code, r²SCAN single point with Bader charges (12 atoms, 360 k-points): 1.7 min on 4 vCPUs (Intel Xeon)."]}}